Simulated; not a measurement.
{"formula": "Ti3B4", "space_group": "Immm", "property": "pair of antisites", "of": {"defect": "B and Ti on each other's sites", "charge": 0}, "method": {"name": "r²SCAN supercell, relaxed in a fixed cell", "program": "dft", "known_error": "It wasn't checked against measurement; in seven tests a larger cell changed it by up to 0.34 eV, and may change it by more where the two atoms aren't neighbours or leave their sites."}, "notes": ["Two nearby atoms of unlike elements, from among B and Ti, were exchanged in a supercell of 105 atoms that repeats every 9.8 Å, and all atoms were relaxed in the fixed cell.", "An element's sites are numbered in the order in which the structure lists them."], "values": {"energy_to_exchange_two_nearby_atoms_eV": 8.84}, "structure": {"cell": {"a": 3.032, "b": 3.258, "c": 13.72}, "sites": [["Ti", "2a", 0, 0, 0], ["Ti", "4j", 0.5, 0, 0.1852], ["B", "4i", 0, 0, 0.4356], ["B", "4j", 0.5, 0, 0.3682]], "relaxed_in": "r²SCAN", "starting_structure": "a calculated one from the Materials Project"}, "ground_state": {"method": "r²SCAN", "program": "dft", "energy_above_hull_meV_per_atom": 0, "magnetic_order": "none"}, "notes_on_the_results": {"notes": ["The cheapest pair that stays exchanged is B1–Ti2 (3.79 Å), whose exchange takes 8.84 eV.", "The mean distance to the atoms that were nearest to each site goes from 1.77 to 2.37 Å with Ti on B1's site and from 2.36 to 2.32 Å with B on Ti2's site. The distances that shorten by 0.4 Å or more, to under 3.6 Å, are 1 Ti–Ti from 3.79 to 2.99 Å, 2 B–Ti from 3.09 to 2.42 Å, 1 B–Ti from 3.26 to 2.50 Å, 4 B–B from 2.33 to 1.81 Å, 2 B–Ti from 3.75 to 2.64 Å, 2 B–Ti from 3.82 to 3.20 Å and 5 more, which may include new bonds. Besides, 2 B and 1 Ti move by 0.8 to 1.5 Å.", "The exchanged atoms' moments: Ti +0.5 μB, against +0.0 on its own site. Each is counted in a sphere whose size follows the atom's shortest bond, so part of a change can come from that. It has a moment of 1.05 μB.", "A learned potential (PET-OMat) gave DFT its first guesses. It also pushed the atoms around this pair to look for other minima, and the lowest that it reached in that way led DFT to a higher form. Also relaxed: B1–Ti2 (3.82 Å), 0.29 eV higher; B1–Ti2 (3.79 Å) from a pushed guess, 0.47 eV higher. B2–Ti2 (2.51 Å) doesn't count, since on relaxing one of the two atoms goes back to its own site. B1–Ti1 (2.39 Å), B1–Ti2 (2.32 Å), B2–Ti1 (2.43 Å) and B2–Ti2 (2.34 Å) don't count, since in that potential one of the two atoms goes back to its own site. Further pairs were relaxed only with that potential, which puts B2–Ti2 (4.11 Å), B2–Ti2 (3.94 Å), B1–Ti2 (3.75 Å) and 3 more higher, though it can misrank them."]}, "run_times": {"this_property": ["The learned potential PET-OMat, relaxations of a supercell with an antisite pair, 2 runs (105 atoms): 79 s (5 defect positions) and 82 s (8 defect positions) on 16 vCPUs (AMD EPYC).", "r²SCAN relaxation in a fixed cell, 7 runs (105 atoms, 3×3×3 k-mesh): from 6.4 min (4 steps) to 28 min (spin-polarised, 3 steps) on 16 vCPUs (AMD EPYC), summing to 1.8 h.", "r²SCAN single point, 7 runs: from 22 s (7 atoms, 2,160 k-points) to 17 min (105 atoms, 3×3×3 k-mesh, spin-polarised) on 16 vCPUs, summing to 62 min.", "r²SCAN single point (7 atoms, 405 k-points): 5 s on 4 vCPUs (Intel Xeon).", "r²SCAN single point (105 atoms, 144 k-points, spin-polarised): 18 min on 32 vCPUs (AMD EPYC).", "Together these used 56 vCPU-hours.", "Its runs, timed or not, include those on the perfect crystal."]}}